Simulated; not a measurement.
{"formula": "YSc3Ni2", "space_group": "C2/m", "property": "Bader charges", "method": {"name": "r²SCAN, with Bader's analysis of the density", "program": "our DFT code", "known_error": "In our tests on over 100 crystals, our DFT code's and VASP's mean charges of an element differed by 0.01 e in the median, and by about 0.3 e at most, in perchlorates, where our DFT code's match a calculation with all the electrons."}, "notes": ["Sites are numbered by element in the order of the structure's list, and are given only where an element's atoms differ by 0.05 e or more.", "A Bader charge is not an oxidation state: in a salt it's usually smaller, and in an alloy it also counts how the atoms share the space.", "Our own script averages the atoms' charges, and gives any maximum of the density on a bond between two like atoms of a non-metal or metalloid to those atoms.", "Electrons between the atoms, as in an electride, count as an atom's unless the density has a maximum there."], "values": {"mean_charges_e": {"Y": 1.36, "Sc": 1.03, "Ni": -2.23}, "charges_of_unlike_sites_e": {"Sc1": 0.83, "Sc2": 0.93, "Sc3": 1.34, "Ni1": -2.39, "Ni2": -2.06}, "mean_basin_volumes_Å3": {"Y": 17.5, "Sc": 15.3, "Ni": 28.1}}, "structure": {"cell": {"a": 14.349, "b": 4.717, "c": 7.702, "beta": 113.48}, "sites": [["Y", "4i", 0.1349, 0, 0.2174], ["Sc", "4i", 0.0686, 0, 0.7309], ["Sc", "4i", 0.3154, 0, 0.0104], ["Sc", "4i", 0.3748, 0, 0.4905], ["Ni", "4i", 0.2224, 0, 0.6272], ["Ni", "4i", 0.4982, 0, 0.8465]], "relaxed_in": "r²SCAN", "starting_structure": "a calculated one from the Alexandria database"}, "ground_state": {"method": "r²SCAN", "program": "our DFT code", "energy_above_hull_meV_per_atom": 100, "magnetic_order": "none"}, "notes_on_the_results": {"notes": ["The remaining notes are on the crystal's structure and ground state.", "Another structure of this formula, one from Alexandria in space group Pmc2_1, lies 48 meV per atom below the crystal."]}, "run_times": {"this_property": ["Our DFT code, r²SCAN single point with Bader charges (12 atoms, 432 k-points): 26 s on 16 vCPUs (Intel Xeon)."]}}